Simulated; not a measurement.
{"series": "Core levels after adsorption of WF6 on hydroxylated HfO₂", "what_changes": "its form and face", "about": "These values are gathered from the members' own records, and the series may have further members that aren't given here. A pair of members is compared in the methods that have both. The methods disagree on it if two put it in opposite orders, each by more than any stated margin, and it's otherwise too close to tell if one is within that margin. Signs are counted likewise. A percentage is null where the mean size is within the margin. Agreement between methods doesn't show that they're right.", "quantities": [{"quantity": "W 4f7/2 binding energy from the clean face's vacuum level, in eV", "methods_and_checks": ["Plane-wave PAW DFT in VASP 6.6.1, as the difference of total energies with and without a core hole, corrected on a surface for the hole's periodic images. Each functional takes the same structure, which r²SCAN+rVV10 in our DFT code relaxed, mostly from a learned potential's proposal. Each element's binding energies are tied to one measured line, so the functionals' agreement on their size shows little, and it's their changes between members that test them. The runs have a frozen core, and on our test molecules r²SCAN's 2p shifts of Al, Si, P and S were on average 6 to 7% larger than all-electron PySCF's, by up to 0.6 eV, and some metals' were off by as large a share or more. A small shift whose initial- and final-state parts nearly cancel can be off by a larger one. A member with unlike atoms of an element gives the sort that its note names. Unless the quantity names an element, that atom can be of another element from one member to the next, as the one that binds comes first. Outside metals each face has its own zero, its vacuum level, so a change of binding energy between faces includes that of their potentials, and spectra wouldn't show it as it stands. Members can differ in their site and coverage, and their own records have the known errors."], "members": [{"member": "hydroxylated monoclinic HfO₂(-111), with 2.3 terminal OH and 2.3 bridging OH per nm²", "note": "4f7/2 of W in WF6, bonded to 6 F, and to 2 O of the surface; its own record has a doubt; its sort is unchecked against measurements. Its energy was slow to settle, probably as electrons drifted into a level that the hole pulls down, so every functional's value may include some or all of that transfer.", "r²SCAN": 42.4, "HSE06": 42.96, "PBEsol": 41.81}, {"member": "amorphous HfO₂ with 6.7 OH per nm²", "note": "4f7/2 of W in WF6, bonded to 6 F, and to O of the surface; its own record has a doubt; its sort is unchecked against measurements. Its energy was slow to settle, probably as electrons drifted into a level that the hole pulls down, so every functional's value may include some or all of that transfer.", "r²SCAN": 41.91, "HSE06": 42.47, "PBEsol": 41.3}], "agreement": {"margin": 0.1, "all methods": {"on_each_member's_sign": {"agree": 2, "disagree": 0}, "on_each_pair's_order": {"agree": 1, "disagree": 0}}, "HSE06 against r²SCAN": {"on_each_member's_sign": {"agree": 2, "disagree": 0}, "on_each_pair's_order": {"agree": 1, "disagree": 0}, "mean_difference": 0.56, "mean_absolute_difference_as_percent_of_the_mean_size": 1.3, "mean_absolute_difference_in_changes_between_members_as_percent_of_their_mean_size": 0.0}, "PBEsol against r²SCAN": {"on_each_member's_sign": {"agree": 2, "disagree": 0}, "on_each_pair's_order": {"agree": 1, "disagree": 0}, "mean_difference": -0.6, "mean_absolute_difference_as_percent_of_the_mean_size": 1.4, "mean_absolute_difference_in_changes_between_members_as_percent_of_their_mean_size": 4.1}}}, {"quantity": "shift from free WF6's W bonded to 6 F, in eV", "methods_and_checks": ["Plane-wave PAW DFT in VASP 6.6.1, as the difference of total energies with and without a core hole, corrected on a surface for the hole's periodic images. Each functional takes the same structure, which r²SCAN+rVV10 in our DFT code relaxed, mostly from a learned potential's proposal. Each element's binding energies are tied to one measured line, so the functionals' agreement on their size shows little, and it's their changes between members that test them. The runs have a frozen core, and on our test molecules r²SCAN's 2p shifts of Al, Si, P and S were on average 6 to 7% larger than all-electron PySCF's, by up to 0.6 eV, and some metals' were off by as large a share or more. A small shift whose initial- and final-state parts nearly cancel can be off by a larger one. A member with unlike atoms of an element gives the sort that its note names. Unless the quantity names an element, that atom can be of another element from one member to the next, as the one that binds comes first. Outside metals each face has its own zero, its vacuum level, so a change of binding energy between faces includes that of their potentials, and spectra wouldn't show it as it stands. Members can differ in their site and coverage, and their own records have the known errors."], "members": [{"member": "hydroxylated monoclinic HfO₂(-111), with 2.3 terminal OH and 2.3 bridging OH per nm²", "note": "4f7/2 of W in WF6, bonded to 6 F, and to 2 O of the surface; counted from free WF6's W bonded to 6 F; its own record has a doubt; its sort is unchecked against measurements. Its energy was slow to settle, probably as electrons drifted into a level that the hole pulls down, so every functional's value may include some or all of that transfer.", "r²SCAN": -3.47, "HSE06": -3.49, "PBEsol": -3.37}, {"member": "amorphous HfO₂ with 6.7 OH per nm²", "note": "4f7/2 of W in WF6, bonded to 6 F, and to O of the surface; counted from free WF6's W bonded to 6 F; its own record has a doubt; its sort is unchecked against measurements. Its energy was slow to settle, probably as electrons drifted into a level that the hole pulls down, so every functional's value may include some or all of that transfer.", "r²SCAN": -3.96, "HSE06": -3.98, "PBEsol": -3.88}], "agreement": {"margin": 0.1, "all methods": {"on_each_member's_sign": {"agree": 2, "disagree": 0}, "on_each_pair's_order": {"agree": 1, "disagree": 0}}, "HSE06 against r²SCAN": {"on_each_member's_sign": {"agree": 2, "disagree": 0}, "on_each_pair's_order": {"agree": 1, "disagree": 0}, "mean_difference": -0.02, "mean_absolute_difference_as_percent_of_the_mean_size": 0.5, "mean_absolute_difference_in_changes_between_members_as_percent_of_their_mean_size": 0.0}, "PBEsol against r²SCAN": {"on_each_member's_sign": {"agree": 2, "disagree": 0}, "on_each_pair's_order": {"agree": 1, "disagree": 0}, "mean_difference": 0.09, "mean_absolute_difference_as_percent_of_the_mean_size": 2.4, "mean_absolute_difference_in_changes_between_members_as_percent_of_their_mean_size": 4.1}}}, {"quantity": "F 1s binding energy from the clean face's vacuum level, in eV", "methods_and_checks": ["Plane-wave PAW DFT in VASP 6.6.1, as the difference of total energies with and without a core hole, corrected on a surface for the hole's periodic images. Each functional takes the same structure, which r²SCAN+rVV10 in our DFT code relaxed, mostly from a learned potential's proposal. Each element's binding energies are tied to one measured line, so the functionals' agreement on their size shows little, and it's their changes between members that test them. The runs have a frozen core, and on our test molecules r²SCAN's 2p shifts of Al, Si, P and S were on average 6 to 7% larger than all-electron PySCF's, by up to 0.6 eV, and some metals' were off by as large a share or more. A small shift whose initial- and final-state parts nearly cancel can be off by a larger one. A member with unlike atoms of an element gives the sort that its note names. Unless the quantity names an element, that atom can be of another element from one member to the next, as the one that binds comes first. Outside metals each face has its own zero, its vacuum level, so a change of binding energy between faces includes that of their potentials, and spectra wouldn't show it as it stands. Members can differ in their site and coverage, and their own records have the known errors."], "members": [{"member": "hydroxylated monoclinic HfO₂(-111), with 2.3 terminal OH and 2.3 bridging OH per nm²", "note": "1s of F in WF6, bonded to W, and to Hf of the surface; its sort is unchecked against measurements", "r²SCAN": 690.08, "HSE06": 690.06, "PBEsol": 690.03}, {"member": "amorphous HfO₂ with 6.7 OH per nm²", "note": "1s of F in WF6, bonded to W, and to Hf of the surface; its sort is unchecked against measurements", "r²SCAN": 689.83, "HSE06": 689.84, "PBEsol": 689.75}], "agreement": {"margin": 0.1, "all methods": {"on_each_member's_sign": {"agree": 2, "disagree": 0}, "on_each_pair's_order": {"agree": 1, "disagree": 0}}, "HSE06 against r²SCAN": {"on_each_member's_sign": {"agree": 2, "disagree": 0}, "on_each_pair's_order": {"agree": 1, "disagree": 0}, "mean_difference": -0.005, "mean_absolute_difference_as_percent_of_the_mean_size": 0.0, "mean_absolute_difference_in_changes_between_members_as_percent_of_their_mean_size": 12.0}, "PBEsol against r²SCAN": {"on_each_member's_sign": {"agree": 2, "disagree": 0}, "on_each_pair's_order": {"agree": 1, "disagree": 0}, "mean_difference": -0.065, "mean_absolute_difference_as_percent_of_the_mean_size": 0.0, "mean_absolute_difference_in_changes_between_members_as_percent_of_their_mean_size": 12.0}}}, {"quantity": "shift from free WF6's F bonded to W, in eV", "methods_and_checks": ["Plane-wave PAW DFT in VASP 6.6.1, as the difference of total energies with and without a core hole, corrected on a surface for the hole's periodic images. Each functional takes the same structure, which r²SCAN+rVV10 in our DFT code relaxed, mostly from a learned potential's proposal. Each element's binding energies are tied to one measured line, so the functionals' agreement on their size shows little, and it's their changes between members that test them. The runs have a frozen core, and on our test molecules r²SCAN's 2p shifts of Al, Si, P and S were on average 6 to 7% larger than all-electron PySCF's, by up to 0.6 eV, and some metals' were off by as large a share or more. A small shift whose initial- and final-state parts nearly cancel can be off by a larger one. A member with unlike atoms of an element gives the sort that its note names. Unless the quantity names an element, that atom can be of another element from one member to the next, as the one that binds comes first. Outside metals each face has its own zero, its vacuum level, so a change of binding energy between faces includes that of their potentials, and spectra wouldn't show it as it stands. Members can differ in their site and coverage, and their own records have the known errors."], "members": [{"member": "hydroxylated monoclinic HfO₂(-111), with 2.3 terminal OH and 2.3 bridging OH per nm²", "note": "1s of F in WF6, bonded to W, and to Hf of the surface; counted from free WF6's F bonded to W; its sort is unchecked against measurements", "r²SCAN": -3.32, "HSE06": -3.39, "PBEsol": -3.31}, {"member": "amorphous HfO₂ with 6.7 OH per nm²", "note": "1s of F in WF6, bonded to W, and to Hf of the surface; counted from free WF6's F bonded to W; its sort is unchecked against measurements", "r²SCAN": -3.56, "HSE06": -3.61, "PBEsol": -3.59}], "agreement": {"margin": 0.1, "all methods": {"on_each_member's_sign": {"agree": 2, "disagree": 0}, "on_each_pair's_order": {"agree": 1, "disagree": 0}}, "HSE06 against r²SCAN": {"on_each_member's_sign": {"agree": 2, "disagree": 0}, "on_each_pair's_order": {"agree": 1, "disagree": 0}, "mean_difference": -0.06, "mean_absolute_difference_as_percent_of_the_mean_size": 1.7, "mean_absolute_difference_in_changes_between_members_as_percent_of_their_mean_size": 8.3}, "PBEsol against r²SCAN": {"on_each_member's_sign": {"agree": 2, "disagree": 0}, "on_each_pair's_order": {"agree": 1, "disagree": 0}, "mean_difference": -0.01, "mean_absolute_difference_as_percent_of_the_mean_size": 0.6, "mean_absolute_difference_in_changes_between_members_as_percent_of_their_mean_size": 16.7}}}, {"quantity": "shift from the substrate's own line, of a surface atom that the species has changed, in eV", "methods_and_checks": ["Plane-wave PAW DFT in VASP 6.6.1, as the difference of total energies with and without a core hole, corrected on a surface for the hole's periodic images. Each functional takes the same structure, which r²SCAN+rVV10 in our DFT code relaxed, mostly from a learned potential's proposal. Each element's binding energies are tied to one measured line, so the functionals' agreement on their size shows little, and it's their changes between members that test them. The runs have a frozen core, and on our test molecules r²SCAN's 2p shifts of Al, Si, P and S were on average 6 to 7% larger than all-electron PySCF's, by up to 0.6 eV, and some metals' were off by as large a share or more. A small shift whose initial- and final-state parts nearly cancel can be off by a larger one. A member with unlike atoms of an element gives the sort that its note names. Unless the quantity names an element, that atom can be of another element from one member to the next, as the one that binds comes first. Outside metals each face has its own zero, its vacuum level, so a change of binding energy between faces includes that of their potentials, and spectra wouldn't show it as it stands. Members can differ in their site and coverage, and their own records have the known errors."], "members": [{"member": "hydroxylated monoclinic HfO₂(-111), with 2.3 terminal OH and 2.3 bridging OH per nm²", "note": "4f7/2 of surface Hf bonded to 6 O, and to F of the species; its sort is unchecked against measurements", "r²SCAN": 0.3, "HSE06": 0.33, "PBEsol": 0.28}, {"member": "amorphous HfO₂ with 6.7 OH per nm²", "note": "4f7/2 of surface Hf bonded to 5 O, and to 2 F of the species; its sort is unchecked against measurements", "r²SCAN": 0.74, "HSE06": 0.8, "PBEsol": 0.68}], "agreement": {"margin": 0.1, "all methods": {"on_each_member's_sign": {"agree": 2, "disagree": 0}, "on_each_pair's_order": {"agree": 1, "disagree": 0}}, "HSE06 against r²SCAN": {"on_each_member's_sign": {"agree": 2, "disagree": 0}, "on_each_pair's_order": {"agree": 1, "disagree": 0}, "mean_difference": 0.045, "mean_absolute_difference_as_percent_of_the_mean_size": 8.7, "mean_absolute_difference_in_changes_between_members_as_percent_of_their_mean_size": 6.8}, "PBEsol against r²SCAN": {"on_each_member's_sign": {"agree": 2, "disagree": 0}, "on_each_pair's_order": {"agree": 1, "disagree": 0}, "mean_difference": -0.04, "mean_absolute_difference_as_percent_of_the_mean_size": 7.7, "mean_absolute_difference_in_changes_between_members_as_percent_of_their_mean_size": 9.1}}}]}